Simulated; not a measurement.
{"formula": "NpP2O6F2", "space_group": "C2/m", "property": "Bader charges", "method": {"name": "r²SCAN+rVV10, with Bader's analysis of the density", "program": "our DFT code", "known_error": "In our tests on over 100 crystals, our DFT code's and VASP's mean charges of an element differed by 0.01 e in the median, and by about 0.3 e at most, in perchlorates, where our DFT code's match a calculation with all the electrons."}, "notes": ["A Bader charge is not an oxidation state: in a salt it's usually smaller, and in an alloy it also counts how the atoms share the space.", "Our own script averages the atoms' charges, and gives any maximum of the density on a bond between two like atoms of a non-metal or metalloid to those atoms.", "The values leave out spin–orbit coupling.", "The remaining notes are on the crystal's structure and ground state.", "A partly filled 5f shell has several states in r²SCAN, and a calculation can end in one that is up to 0.1 eV per atom above the lowest, with another gap and another ranking of the magnetic orders. An order of the 5f electrons can distort a crystal far more here than it really does: in our tests it strained a cubic one by 3.5%.", "The ground state's moments on neptunium are the spins alone, without the orbital moments that spin–orbit coupling brings. The real moments on neptunium, and their order, may be quite different, or they may vanish.", "r²SCAN puts the filled 5f levels of neptunium too high and the empty ones too low, so the real gap may be much wider than r²SCAN's, as it was by 1.5 to 2 eV in our tests of three dioxides.", "With spin–orbit coupling a gap in r²SCAN+rVV10 is usually too narrow, so it needn't be nearer the real one than the gap without.", "r²SCAN+rVV10 can choose the wrong magnetic order, or give one to a crystal that really has none."], "structure": {"cell": {"a": 9.867, "b": 5.745, "c": 5.333, "beta": 90.56}, "sites": [["Np", "2a", 0, 0, 0], ["P", "4i", 0.3259, 0, 0.3003], ["O", "4i", 0.173, 0, 0.2721], ["O", "8j", 0.1092, 0.2795, 0.7955], ["F", "4i", 0.3523, 0, 0.5881]], "relaxed_in": "r²SCAN+rVV10", "starting_structure": "a calculated one, made by putting other elements into a structure from the Materials Project or the Crystallography Open Database and relaxing it with the learned potential PET-OMat"}, "values": {"mean_charges_e": {"Np": 2.78, "P": 3.92, "O": -1.49, "F": -0.84}, "mean_basin_volumes_Å3": {"Np": 16.8, "P": 2.8, "O": 16.6, "F": 14.5}}, "ground_state": {"method": "r²SCAN+rVV10", "program": "our DFT code", "energy_above_hull_meV_per_atom": 0, "magnetic_order": "antiferromagnetic"}, "notes_on_the_results": {"notes": ["The remaining notes are on the crystal's structure and ground state.", "The crystal's relaxation began in space group P-3m1 with 11 atoms in the primitive cell, and didn't keep that symmetry."]}, "run_times": {"this_property": ["Our DFT code, r²SCAN+rVV10 single point with Bader charges (22 atoms, 128 k-points, spin-polarised): 2.3 min on 16 vCPUs (Intel Xeon)."]}}